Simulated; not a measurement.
{"formula": "Ca4NiPt", "space_group": "C2/c", "property": "Bader charges", "method": {"name": "r²SCAN, with Bader's analysis of the density", "program": "our DFT code", "known_error": "In our tests on over 100 crystals, our DFT code's and VASP's mean charges of an element differed by 0.01 e in the median, and by about 0.3 e at most, in perchlorates, where our DFT code's match a calculation with all the electrons."}, "notes": ["A Bader charge is not an oxidation state: in a salt it's usually smaller, and in an alloy it also counts how the atoms share the space.", "Our own script averages the atoms' charges, and gives any maximum of the density on a bond between two like atoms of a non-metal or metalloid to those atoms.", "Electrons between the atoms, as in an electride, count as an atom's unless the density has a maximum there.", "The values leave out spin–orbit coupling."], "caution": "The crystal's structure or ground state is in some doubt; see the notes after the results.", "structure": {"cell": {"a": 9.189, "b": 13.353, "c": 6.46, "beta": 125.14}, "sites": [["Ca", "8f", 0.1303, 0.1807, 0.0987], ["Ca", "8f", 0.198, 0.4434, 0.2616], ["Ni", "4e", 0, 0.0037, 0.25], ["Pt", "4e", 0, 0.635, 0.25]], "relaxed_in": "r²SCAN", "starting_structure": "a calculated one from the Alexandria database"}, "values": {"mean_charges_e": {"Ca": 1.19, "Ni": -1.98, "Pt": -2.77}, "mean_basin_volumes_Å3": {"Ca": 18.0, "Ni": 37.9, "Pt": 52.1}}, "ground_state": {"method": "r²SCAN", "program": "our DFT code", "energy_above_hull_meV_per_atom": 74, "magnetic_order": "ferromagnetic", "kind_of_order_is_decided_in_this_method": false}, "notes_on_the_results": {"notes": ["The remaining notes are on the crystal's structure and ground state.", "The magnetic order is undecided, since the lowest states are too close to rank with confidence. DFT often gives a metal weak moments that the real one lacks, so this one's may not be real."]}, "run_times": {"this_property": ["Our DFT code, r²SCAN single point with Bader charges (12 atoms, 288 k-points, spin-polarised): 59 s on 16 vCPUs (AMD EPYC)."]}}